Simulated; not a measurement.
{"step": "CH2CH* → CH2C* + H*", "face": "W(110)", "about": "Part of a network of reactions for the thermal atomic layer deposition of W on itself. The slab was cut from the crystal at rev-vdW-DF2's lattice (a = 3.172 Å), and is 6.7 Å thick, with its lowest 50% of atoms held. In rev-vdW-DF2's tests of this slab with Cl, CO and an adatom, a finer k-mesh than the energies' moved an energy of adsorption by up to 0.04 eV (2.1%), a wider cell (where the site was the same) by 0.010 eV (0.5%), and more held layers by 0.02 eV (0.8%), where the percentages are of those energies' mean size.", "method": "Plane-wave PAW DFT in our DFT code. rev-vdW-DF2 made the structures and vibrations, from starts that learned potentials proposed, and r²SCAN+rVV10, optB88-vdW and RPBE are single points on those structures. optB88-vdW is close kin to rev-vdW-DF2, so their agreement shows little, and RPBE has no dispersion, so it binds large fragments too weakly. A star marks what is adsorbed. Each fragment is alone in its cell on a clean face, where a film that grows is crowded and rough. Energies are electronic, with no zero-point energy unless they say so. The slab is W64, with its lowest 32 atoms held, in a cell of 1.14 nm² by 22.5 Å, with a dipole correction. Its k-mesh is 3×3 for structures and 3×3 for energies, which are extrapolated from a Gaussian smearing of 0.2 eV. Each energy had a search for lower electronic states. rev-vdW-DF2's also tested for a magnet, and the other methods have spin only where it found one. Wavenumbers are with the slab held still, so by the reduced mass the stretch of a bond to one of its atoms is too low, by up to about half where that atom is much the lighter. Reactants and products are each at their lowest found, and apart, from runs that aren't among those timed here. Atoms count as bonded within 1.22 times the sum of their covalent radii plus 0.1 Å, and hollows of different stacking aren't told apart.", "search": "The learned potential PET-MAD began 18 scans and 40 guesses with the bonds half made, and refined the lowest, which it also tried at 24 other places. Another learned potential climbed from 32 copies of the lowest tops. DFT tried 3 of the lowest paths, and a lower one may exist. Moves between sites and conformers are taken to be faster than the step. One calculator jumped between all these structures, which is the likely cause of any warning on its trajectory's energy.", "known_errors": ["Against 15 barriers of small molecules on Ru, Rh, Ir and NiAl, derived from measurements (three are those of functionals that match molecular beams, one of them RPBE), the mean absolute error was 0.41 eV (46% of the mean size) in rev-vdW-DF2, 0.50 (55%) in r²SCAN+rVV10, 0.35 (39%) in optB88-vdW and 0.16 (18%) in RPBE. On average rev-vdW-DF2 put the 7 from the gas 0.56 eV (77%) too low, the 5 splittings on the surface 0.29 eV (31%) too low and the 3 recombinations 0.28 eV (22%) too high. In rev-vdW-DF2, 29 differences between them of over 0.2 eV (0.87 on average) were 58% off, and 86% had the right sign. So rev-vdW-DF2 missed our pass mark (0.2 eV and 25%, with differences under 50% off and 85% right in sign). RPBE met it. Trends between faces are barely tested. No measured case had a halogen, a precursor or a large ligand, or was on Mo or a silicide.", "A random 162 steps were searched again on PET-MAD alone, about three times as hard and from another seed. In rev-vdW-DF2 its top was over 0.1 eV lower (about 14% of a typical barrier) in 24, and that much higher in 11. Only 10 of the lower ones were converged saddles that lead to the products, and those were at most 0.5 eV lower.", "As a test of the program alone, VASP made r²SCAN+rVV10 single points on the same structures for 1099 steps of smaller fragments without spin. Its barriers differed from our DFT code's by a mean 0.004 eV (0.6% of their mean size), and by at most 0.03."], "outcome": "The top is a saddle that was converged on DFT's forces, with a negative curvature along its mode. DFT relaxations from its two sides gave the structures before and after it. Those could stop at 0.05 eV/Å, so either may be a shelf and no true minimum.", "top_above_the_reactants_eV": {"rev-vdW-DF2": 0.7, "r²SCAN+rVV10": 0.78, "optB88-vdW": 0.66, "RPBE": 0.64, "range": "0.14 eV, 20% of their mean size (0.12 eV without RPBE)"}, "reaction_energy_eV": {"rev-vdW-DF2": -0.2, "r²SCAN+rVV10": -0.31, "optB88-vdW": -0.19, "RPBE": -0.21, "range": "0.12 eV, 53% of their mean size (0.12 eV without RPBE)", "signs": "agree"}, "rates": {"about": "By transition-state theory, at kT/h over the highest in free energy of the top and the two sides, with no tunnelling, diffusion or count of equivalent paths. Where two fragments meet, a constant is per site, and is to be multiplied by both coverages. The adsorbate's atoms vibrate harmonically on a rigid slab, with imaginary modes and those under 50 cm⁻¹ raised to that, which understates the entropy of what is loosely bound.", "°C": [200, 300, 400], "forward": {"rev-vdW-DF2_zero_point_change_to_the_top_eV": -0.09, "rev-vdW-DF2_prefactor_over_the_top_at_300_°C_per_s": "1.8e+13", "log10_rate_constant_per_s": {"rev-vdW-DF2": [6.7, 7.9, 8.8], "r²SCAN+rVV10": [5.9, 7.2, 8.2], "optB88-vdW": [7.1, 8.3, 9.1], "RPBE": [7.3, 8.4, 9.2], "range": [1.4, 1.2, 1.0], "range_without_RPBE": [1.2, 1.1, 0.9]}}, "backward": {"rev-vdW-DF2_zero_point_change_to_the_top_eV": 0.0, "rev-vdW-DF2_prefactor_over_the_top_at_300_°C_per_s": "1.6e+13", "log10_rate_constant_per_s": {"rev-vdW-DF2": [3.6, 5.3, 6.5], "r²SCAN+rVV10": [1.6, 3.6, 5.1], "optB88-vdW": [4.1, 5.8, 6.9], "RPBE": [4.0, 5.7, 6.9], "range": [2.5, 2.2, 1.8], "range_without_RPBE": [2.5, 2.2, 1.8]}}}, "in_rev-vdW-DF2": {"apart": {"CH2CH*": "C to 3 W; C to 2 W; H to 1 W", "CH2C*": "C to 3 W; C to 2 W", "H*": "H to 3 W"}, "along_the_path": {"before": {"eV_against_the_top_on_the_structures_mesh": -0.7, "parting_C1–H2_Å": 1.11, "bonded": "C to 3 W; C to 2 W; H to 1 W"}, "top": {"eV_against_the_top_on_the_structures_mesh": 0.0, "parting_C1–H2_Å": 1.68, "bonded": "C to 3 W; H to 1 W; C to 1 W"}, "after": {"eV_against_the_top_on_the_structures_mesh": -0.86, "parting_C1–H2_Å": 2.94, "bonded": "C to 3 W; H to 3 W; C to 1 W"}}, "at_the_top": {"bonds_to_the_slab_Å": {"C1–W(s)": [2.1, 2.18, 2.25], "H2–W(s)": [1.78], "C3–W(s)": [2.34]}, "own_bonds_Å": {"C1–C3": 1.42, "C3–H4": 1.1, "C3–H5": 1.09}, "bader_charge_e": -1.09, "bader_charges_e": {"C1": -0.78, "H2": -0.18, "C3": -0.2, "H4": 0.04, "H5": 0.03}, "work_function_eV": {"clean": 5.02, "with_it": 4.9}, "d_band_centre_of_the_bonded_atoms_when_clean_eV": 0.0, "largest_move_of_a_slab_atom_Å": 0.1, "wavenumbers_cm-1": "823i 158 240 314 380 488 519 630 842 990 1223 1416 1749 2978 3049", "structure_Å": "C1 0.00 0.00 1.42; H2 -1.39 0.85 1.85; C3 -0.06 -1.13 2.28; H4 -0.96 -1.31 2.88; H5 0.86 -1.50 2.75; W(s) -1.45 0.91 0.08; W(s) -0.49 -1.73 0.07; W(s) 1.33 0.87 0.05"}}, "run_times": ["a search for a fragment's poses with the learned potential PET-MAD (69 atoms): 95 s on 16 vCPUs (Intel Xeon).", "a search for a step's saddles with the learned potential PET-MAD (69 atoms): 437 s on 16 vCPUs (Intel Xeon).", "rev-vdW-DF2 search for a saddle and its ends in our DFT code, with the learned potential PET-MAD choosing the steps, 2 runs (69 atoms): 527 to 1,442 s each on 16 vCPUs (AMD EPYC, Intel Xeon).", "rev-vdW-DF2 relaxation of a slab in our DFT code (64 atoms): 78 s on 16 vCPUs (Intel Xeon).", "rev-vdW-DF2 single point on a slab in our DFT code, with a search for lower electronic states, 3 runs (64 to 69 atoms): 35 to 922 s each on 16 vCPUs (AMD EPYC, Intel Xeon).", "r²SCAN+rVV10 single point on a slab in our DFT code, with a search for lower electronic states, 2 runs (64 to 69 atoms): 150 to 196 s each on 16 vCPUs (AMD EPYC, Intel Xeon).", "optB88-vdW single point on a slab in our DFT code, with a search for lower electronic states, 2 runs (64 to 69 atoms): 67 to 75 s each on 16 vCPUs (AMD EPYC, Intel Xeon).", "RPBE single point on a slab in our DFT code, with a search for lower electronic states, 2 runs (64 to 69 atoms): 36 to 117 s each on 16 vCPUs (AMD EPYC, Intel Xeon).", "searches for saddles and their ends with a learned potential, and not DFT (69 atoms): 33 s on one shared H100.", "rev-vdW-DF2 force constants of an adsorbate by finite differences in our DFT code (69 atoms): 1,142 s on 16 vCPUs (Intel Xeon)."]}